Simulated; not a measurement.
{"property": "hyperfine couplings of a paramagnetic defect, as ESR and ENDOR would see them", "host": "bulk hexagonal BN", "formula": "BN", "defect": "Al on a site of B next to N on a site of B", "symbol": "Al_B–N_B", "charge": 1, "spin_S": "1/2", "method": "Every coupling is calculated by DFT, and not measured, in the plane-wave PAW program VASP 6.6.1 (a patched build), with the tensors as in Szász, Hornos, Marsman and Gali (Phys. Rev. B 88, 075202). Each is under its method's name: the screened hybrid HSE06; DD-PBE0, an unscreened hybrid with a share of 1/ε∞ = 0.262 of exact exchange (with ε∞ from r²SCAN in our DFT code); the meta-GGA r²SCAN; or the GGA PBEsol. With less exact exchange a trapped carrier tends to spread further. The cell has 168 sites, on the measured lattice (Wyckoff, Crystal Structures, volume 1, 1963), with the Γ point alone, a cutoff of 400 eV and the PAW files Al_GW, B and N. The starting structure and the spin came from an earlier search over sites, shapes and spins, in r²SCAN and HSE06 in our DFT code. HSE06 relaxed it at that spin, aiming at forces under 0.05 eV/Å. Each method was then made self-consistent at that one structure and spin, from HSE06's orbitals. The contact term includes VASP's perturbative term for the core's polarisation at B and N, which VASP finds with a GGA's potential in every method. It leaves out the frozen core's polarisation at Al. The calculation is scalar-relativistic, with no spin–orbit coupling, and so has no g shift and no orbital term. It has no vibrations either. Nuclear spins, moments and abundances are from EasySpin's table, after Stone (IAEA INDC(NDS)-0658 and 0650).", "lab_check": "For nuclei other than transition-metal guests' own, the method passed its check against 73 measured couplings of 45 centres: HSE06's median error in a coupling's size was 7%, with 65 within 30%. DD-PBE0's was 7%, r²SCAN's 10% and PBEsol's 19%. HSE06's median error in 16 measured quadrupole couplings' sizes was 8%, and 58 of 71 centres had the point group of their source's model. Signs weren't checked, and many of the measured values were read from abstracts or from others' tables. Another 8 measured centres have no finished calculation.", "known_error": "In tests in HSE06 on a few centres, the largest coupling of the atom with the most spin changed by up to 7% in a cell twice as large (5 centres, in SiC, AlN, Si₃N₄ and HfO₂), by up to 3% with a higher cutoff and finer grids (9 centres), and by under 1% when relaxed further (10). In the first two of those tests, weaker couplings changed by up to 11% and 6%. All of those were at the Γ point. For five more centres in smaller cells of InGaZnO₄, In₂O₃ and ZnO, three of them at a mean-value point, the higher cutoff and finer grids changed none by over 4%. In narrower gaps the spin reaches further, and the errors are larger: for Se⁺ in Si, in PBEsol, 512 sites on a mesh changed the nearest Si's coupling by about 20%, and a weaker one by over a factor of two. Each PAW file was tested on a few small radicals or free ions, against all-electron X2C in PySCF in the same functional, with the coupling's operator by our own code. Each isotope below has VASP's error in a for the worst test with s-like spin, and for the worst with pure p or d spin, whose a comes from polarisation alone, where there was such a test. Those errors are percentages of the all-electron HSE06 value, and a positive one lies on the side away from zero. With p or d spin, much of r²SCAN's and PBEsol's difference from HSE06 in a is this error in the core's treatment, so b and the atoms' spins compare the functionals more fairly. The field gradients weren't tested in that way. Quadrupole couplings of B, Zn, Ga, Ge and In may be somewhat off. Searching 61 defects again, with three times the random moves, found a lower state at 7 of their 183 stable charges (4%).", "definitions": "Couplings are for H = S·A·I, with the state's whole spin S, and include the sign of the isotope's magnetic moment. The isotropic part a is the contact term. The axial part b is half of the dipolar principal value of largest size, so an axial tensor has a + 2b along its axis and a − b across it. At g = 2, 28.0 MHz splits a line by 1 mT. Vzz is the electric field gradient's principal value of largest size, and η is |Vxx − Vyy|/|Vzz|. In the methods other than HSE06, b and Vzz are from the principal values whose axes lie nearest to HSE06's. An atom's spin is the net spin, in electrons, of all the space that is nearer to it than to any other atom, so a vacancy's is shared among its neighbours. The parts by angular momentum are those within its PAW sphere, which misses much of a diffuse orbital and can take in some of a neighbour's. Places are in Å from the defect's middle. They and the axes are in the Cartesian frame of the primitive cell below. A small v is a vacancy.", "notes": ["The quadrupole coupling of Al may be somewhat too small, through its PAW file."], "structure_in_HSE06": {"in_words": "One N lies on a 3-fold site of B, with 3 N at 1.34 to 1.40 Å. One Al lies between the sites, with 4 N at 1.74 to 2.04 Å. Those two atoms are 2.75 Å apart.", "atoms_as_element_x_y_z_spin": ["N 0.66 -1.11 0.48 0.46", "Al -0.66 1.11 -0.48 0.01", "N 0.72 0.21 0.26 0.15", "N 1.84 -1.81 0.51 0.10", "N -0.58 -1.77 0.45 0.09", "N -2.04 0.31 0.22 0.01", "N -0.65 2.72 0.18 0.00"]}, "spin_on_all_atoms_by_element": {"HSE06": {"Al": 0.01, "B": 0.09, "N": 0.89}, "DD-PBE0": {"Al": 0.01, "B": 0.09, "N": 0.9}, "r²SCAN": {"Al": 0.01, "B": 0.1, "N": 0.88}, "PBEsol": {"Al": 0.02, "B": 0.13, "N": 0.85}}, "isotopes": {"¹⁴N": {"I": "1", "γ/2π_MHz/T": 3.078, "Q_barn": 0.02044, "natural_abundance_percent": 99.632, "tests_on_radicals": {"with s-like spin": {"all_electron_a_in_HSE06_MHz": 127, "VASP's_error_percent": {"HSE06": 2, "r²SCAN": 13, "PBEsol": 5}}, "with pure p spin": {"all_electron_a_in_HSE06_MHz": 26.2, "VASP's_error_percent": {"HSE06": 6, "r²SCAN": 67, "PBEsol": 22}}, "VASP's_error_in_b_in_HSE06_percent": 3}}, "²⁷Al": {"I": "5/2", "γ/2π_MHz/T": 11.103, "Q_barn": 0.1466, "natural_abundance_percent": 100.0, "tests_on_radicals": {"with s-like spin": {"all_electron_a_in_HSE06_MHz": 640, "VASP's_error_percent": {"HSE06": -1, "r²SCAN": -5, "PBEsol": 0}}, "with pure p spin": {"all_electron_a_in_HSE06_MHz": -118, "VASP's_error_percent": {"HSE06": 4, "r²SCAN": 11, "PBEsol": -4}}, "VASP's_error_in_b_in_HSE06_percent": 0}}, "¹¹B": {"I": "3/2", "γ/2π_MHz/T": 13.663, "Q_barn": 0.04059, "natural_abundance_percent": 80.1, "tests_on_radicals": {"with s-like spin": {"all_electron_a_in_HSE06_MHz": 375, "VASP's_error_percent": {"HSE06": 1, "r²SCAN": 2, "PBEsol": 4}}, "with pure p spin": {"all_electron_a_in_HSE06_MHz": -22.0, "VASP's_error_percent": {"HSE06": 99, "r²SCAN": -81, "PBEsol": 5}}, "VASP's_error_in_b_in_HSE06_percent": 2}}}, "about_the_shells": "No symmetry was imposed on the runs. The approximate point group has those of the crystal's operations that keep the nearby atoms within 0.07 Å (0.2 Å in a flexible network, if its bonds match), and the main spins and their couplings within 15%, in HSE06 or on a mesh if one was run. Spins and tensors are averaged over it, since the supercell and its k-point often have less symmetry than the defect. Where they split like nuclei by more than that, the group found is too low. A shell is the nuclei of one element that lie about as far from the defect's middle and whose principal values match within about 5% of the largest, by symmetry or by chance. Its values are their mean, and its place, neighbours and axis are those of one of them. Only the defect's own atoms, those with the most spin and the most strongly coupled are given, and none that lies nearly as close to the defect's image in the next cell. The values are for one frozen structure, whose spin can be gathered on fewer atoms than ESR finds. A real centre that hops or tunnels between like distortions shows their average, and one on another of the host's sites may differ.", "approximate_point_group": "C1", "shells": [{"nucleus": "¹⁴N", "count": 1, "role": "the defect's own and the one with the most spin in HSE06", "place_Å": "0.66 -1.11 0.48", "neighbours": "3 N at 1.34 to 1.40 Å", "spin_on_each_atom": {"HSE06": 0.46, "DD-PBE0": 0.464, "r²SCAN": 0.444, "PBEsol": 0.387}, "spin_in_its_sphere_in_HSE06": {"s": 0.021, "p": 0.366}, "isotropic_a_MHz": {"HSE06": 43.8, "DD-PBE0": 44.3, "r²SCAN": 51.1, "PBEsol": 24.5}, "core's_part_of_a_in_HSE06_MHz": -32.6, "axial_b_MHz": {"HSE06": 31.7, "DD-PBE0": 31.9, "r²SCAN": 31.2, "PBEsol": 26.5}, "principal_values_in_HSE06_MHz": [107, 12.3, 12.1], "axis_of_b_in_HSE06": "-0.02 0.12 0.99", "quadrupole_coupling_eQVzz/h_MHz": {"HSE06": -5.59, "DD-PBE0": -5.57, "r²SCAN": -5.83, "PBEsol": -5.81}, "η_in_HSE06": 0.13}, {"nucleus": "²⁷Al", "count": 1, "role": "the defect's own", "place_Å": "-0.66 1.11 -0.48", "from_the_nearest_atom_with_the_most_spin_Å": 2.75, "neighbours": "4 N at 1.74 to 2.04 Å", "spin_on_each_atom": {"HSE06": 0.014, "DD-PBE0": 0.013, "r²SCAN": 0.014, "PBEsol": 0.016}, "spin_in_its_sphere_in_HSE06": {"s": 0.001, "p": 0.003, "d": 0.003}, "isotropic_a_MHz": {"HSE06": 11.1, "DD-PBE0": 11.1, "r²SCAN": 12.0, "PBEsol": 13.9}, "axial_b_MHz": {"HSE06": 1.77, "DD-PBE0": 1.77, "r²SCAN": 1.78, "PBEsol": 1.76}, "principal_values_in_HSE06_MHz": [14.7, 9.78, 8.92], "axis_of_b_in_HSE06": "0.87 -0.42 -0.26", "quadrupole_coupling_eQVzz/h_MHz": {"HSE06": 13.1, "DD-PBE0": 13.1, "r²SCAN": 12.8, "PBEsol": 13.0}, "η_in_HSE06": 0.93}, {"nucleus": "¹⁴N", "count": 1, "place_Å": "0.72 0.21 0.26", "from_the_nearest_atom_with_the_most_spin_Å": 1.34, "neighbours": "1 N at 1.34 Å, 1 B at 1.46 Å and 1 Al at 1.80 Å", "spin_on_each_atom": {"HSE06": 0.146, "DD-PBE0": 0.146, "r²SCAN": 0.142, "PBEsol": 0.142}, "spin_in_its_sphere_in_HSE06": {"s": 0.003, "p": 0.083}, "isotropic_a_MHz": {"HSE06": 4.11, "DD-PBE0": 4.12, "r²SCAN": 7.31, "PBEsol": 2.25}, "core's_part_of_a_in_HSE06_MHz": -7.06, "axial_b_MHz": {"HSE06": 8.18, "DD-PBE0": 8.2, "r²SCAN": 7.98, "PBEsol": 7.3}, "principal_values_in_HSE06_MHz": [20.5, -4.39, -3.74], "axis_of_b_in_HSE06": "-0.25 0.11 0.96", "quadrupole_coupling_eQVzz/h_MHz": {"HSE06": 5.42, "DD-PBE0": 5.43, "r²SCAN": 5.47, "PBEsol": 5.11}, "η_in_HSE06": 0.46}, {"nucleus": "¹⁴N", "count": 1, "place_Å": "1.84 -1.81 0.51", "from_the_nearest_atom_with_the_most_spin_Å": 1.38, "neighbours": "1 N at 1.38 Å and 2 B at 1.46 to 1.48 Å", "spin_on_each_atom": {"HSE06": 0.096, "DD-PBE0": 0.096, "r²SCAN": 0.096, "PBEsol": 0.097}, "spin_in_its_sphere_in_HSE06": {"s": 0.002, "p": 0.056}, "isotropic_a_MHz": {"HSE06": 2.21, "DD-PBE0": 2.19, "r²SCAN": 4.65, "PBEsol": 0.81}, "core's_part_of_a_in_HSE06_MHz": -5.0, "axial_b_MHz": {"HSE06": 6.02, "DD-PBE0": 6.03, "r²SCAN": 6.06, "PBEsol": 5.48}, "principal_values_in_HSE06_MHz": [14.3, -3.94, -3.7], "axis_of_b_in_HSE06": "-0.14 0.15 0.98", "quadrupole_coupling_eQVzz/h_MHz": {"HSE06": 5.22, "DD-PBE0": 5.24, "r²SCAN": 5.21, "PBEsol": 4.87}, "η_in_HSE06": 0.26}, {"nucleus": "¹⁴N", "count": 1, "place_Å": "-0.58 -1.77 0.45", "from_the_nearest_atom_with_the_most_spin_Å": 1.4, "neighbours": "1 N at 1.40 Å and 2 B at 1.47 to 1.52 Å", "spin_on_each_atom": {"HSE06": 0.086, "DD-PBE0": 0.086, "r²SCAN": 0.087, "PBEsol": 0.09}, "spin_in_its_sphere_in_HSE06": {"s": 0.001, "p": 0.049}, "isotropic_a_MHz": {"HSE06": 0.53, "DD-PBE0": 0.51, "r²SCAN": 2.56, "PBEsol": -0.84}, "core's_part_of_a_in_HSE06_MHz": -4.45, "axial_b_MHz": {"HSE06": 5.55, "DD-PBE0": 5.55, "r²SCAN": 5.63, "PBEsol": 5.1}, "principal_values_in_HSE06_MHz": [11.6, -5.25, -4.8], "axis_of_b_in_HSE06": "0.00 0.09 1.00", "quadrupole_coupling_eQVzz/h_MHz": {"HSE06": 5.67, "DD-PBE0": 5.69, "r²SCAN": 5.66, "PBEsol": 5.28}, "η_in_HSE06": 0.27}, {"nucleus": "¹¹B", "count": 1, "place_Å": "3.12 -1.06 0.54", "from_the_nearest_atom_with_the_most_spin_Å": 2.47, "neighbours": "3 N at 1.43 to 1.48 Å", "spin_on_each_atom": {"HSE06": 0.009, "DD-PBE0": 0.009, "r²SCAN": 0.01, "PBEsol": 0.013}, "spin_in_its_sphere_in_HSE06": {"s": -0.001, "p": 0.001}, "isotropic_a_MHz": {"HSE06": -3.52, "DD-PBE0": -3.52, "r²SCAN": -3.81, "PBEsol": -2.72}, "core's_part_of_a_in_HSE06_MHz": -0.12, "axial_b_MHz": {"HSE06": 0.83, "DD-PBE0": 0.84, "r²SCAN": 0.76, "PBEsol": 0.64}, "principal_values_in_HSE06_MHz": [-4.59, -4.1, -1.85], "axis_of_b_in_HSE06": "0.96 0.26 -0.09", "quadrupole_coupling_eQVzz/h_MHz": {"HSE06": 3.45, "DD-PBE0": 3.47, "r²SCAN": 3.47, "PBEsol": 3.15}, "η_in_HSE06": 0.39}, {"nucleus": "¹⁴N", "count": 1, "place_Å": "3.14 0.37 0.57", "from_the_nearest_atom_with_the_most_spin_Å": 2.89, "neighbours": "3 B at 1.42 to 1.45 Å", "spin_on_each_atom": {"HSE06": 0.029, "DD-PBE0": 0.029, "r²SCAN": 0.03, "PBEsol": 0.033}, "spin_in_its_sphere_in_HSE06": {"s": 0.001, "p": 0.021}, "isotropic_a_MHz": {"HSE06": 1.2, "DD-PBE0": 1.21, "r²SCAN": 1.99, "PBEsol": 0.5}, "core's_part_of_a_in_HSE06_MHz": -1.71, "axial_b_MHz": {"HSE06": 1.62, "DD-PBE0": 1.61, "r²SCAN": 1.64, "PBEsol": 1.79}, "principal_values_in_HSE06_MHz": [4.43, -0.61, -0.23], "axis_of_b_in_HSE06": "0.00 -0.04 1.00", "quadrupole_coupling_eQVzz/h_MHz": {"HSE06": -0.22, "DD-PBE0": -0.21, "r²SCAN": -0.25, "PBEsol": -0.31}, "η_in_HSE06": 0.89}, {"nucleus": "¹¹B", "count": 1, "place_Å": "-0.62 -3.23 0.51", "from_the_nearest_atom_with_the_most_spin_Å": 2.48, "neighbours": "3 N at 1.43 to 1.47 Å", "spin_on_each_atom": {"HSE06": 0.011, "DD-PBE0": 0.011, "r²SCAN": 0.012, "PBEsol": 0.015}, "spin_in_its_sphere_in_HSE06": {"p": 0.003}, "isotropic_a_MHz": {"HSE06": -2.82, "DD-PBE0": -2.8, "r²SCAN": -2.88, "PBEsol": -2.22}, "core's_part_of_a_in_HSE06_MHz": -0.54, "axial_b_MHz": {"HSE06": -0.71, "DD-PBE0": -0.71, "r²SCAN": -0.74, "PBEsol": -0.78}, "principal_values_in_HSE06_MHz": [-4.25, -2.76, -1.45], "quadrupole_coupling_eQVzz/h_MHz": {"HSE06": 3.46, "DD-PBE0": 3.48, "r²SCAN": 3.48, "PBEsol": 3.16}, "η_in_HSE06": 0.33}], "agreement_between_methods": {"about": "Each is against HSE06. The overlap is 1 − Σ|s − s′|/Σ(|s| + |s′|) over all atoms, and is 1 where their spins are the same. The counts and the mean are over the shells above that have a principal value of 5 MHz or more in HSE06, and the mean is of the changes' sizes, in the principal value whose axis lies nearest to that of HSE06's largest. DD-PBE0 has nearly HSE06's share of exact exchange in this host, so their agreement is little test.", "DD-PBE0": {"overlap_of_the_atoms'_spins": 1.0, "shells_with_the_same_sign_of_a": "5 of 5", "same_strongest_shell": true, "mean_change_in_the_largest_principal_value_percent": 0}, "r²SCAN": {"overlap_of_the_atoms'_spins": 0.98, "shells_with_the_same_sign_of_a": "5 of 5", "same_strongest_shell": true, "mean_change_in_the_largest_principal_value_percent": 12}, "PBEsol": {"overlap_of_the_atoms'_spins": 0.92, "shells_with_the_same_sign_of_a": "4 of 5", "same_strongest_shell": true, "mean_change_in_the_largest_principal_value_percent": 20}}, "host_crystal": {"space_group": "P6_3/mmc", "primitive_cell_Å": ["2.5040 0.0000 0.0000", "-1.2520 2.1685 0.0000", "0.0000 0.0000 6.6610"], "supercell_matrix": [[-2, 3, -1], [-2, 3, 1], [5, 3, -1]], "nearest_image_Å": 12.8}, "run_times": ["a rough start in PBEsol or PBEsol+U, an HSE06 relaxation, and the couplings in HSE06 and then in the three other methods, in VASP (168 atoms): 2,163 s on 16 vCPUs (Intel Xeon)."]}